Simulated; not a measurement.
{"property": "XPS core-level shifts at a defect", "host": "α-quartz SiO₂", "formula": "SiO2", "space_group": "P3_221", "defect": "F on a site of O next to Sn on a site of Si", "symbol": "F_O–Sn_Si(+1)", "charge": 1, "series": ["Core-level shifts of Sn in α-quartz SiO₂", "Core-level shifts of F in α-quartz SiO₂", "Core-level shifts of the host's atoms around a guest on a site of O next to Sn on a site of Si in α-quartz SiO₂"], "method": "Every value is calculated by DFT, and not measured, in the plane-wave PAW program VASP 6.6.1. The cell has 144 sites, on a lattice from r²SCAN in our DFT code, with one mean-value k-point, a cutoff of 410 eV and the PAW files F, O, Si_GW and Sn_d. The start is the lowest state of this charge in an earlier search of many sites, shapes and spins, in r²SCAN and HSE06. Its relaxation is in the meta-GGA r²SCAN, as a closed shell. That state's bonds, charges and core levels are used to choose at most three atoms, within 5.5 Å of the defect. On that structure, r²SCAN, the screened hybrid HSE06 and the GGA PBEsol give each one's binding energy as the difference of two total energies (ΔSCF), without and with a whole core hole. Its electron leaves the cell, the valence electrons relax, and the atoms and the other core electrons are held. The hole has no spin, and there is no spin–orbit coupling. Such an energy holds a constant of the PAW file, so only its shift is given, from a reference in the same supercell. Our own code aligns each cell with the perfect one by its far atoms' core levels, and takes out the potential of a charged defect's images, as Kumagai and Oba's point charges (Phys. Rev. B 89, 195205) in the crystal's calculated static permittivity. Bader charges are from critic2, with the smooth valence density summed in the whole density's basins, so they can differ from all-electron ones. The warm-ups start from neutral atoms' density, which in a charged cell draws a harmless warning from VASP's mixer (BRMIX).", "definitions": "A positive shift is to a higher binding energy. It's that between two peaks of one sample, with one Fermi level, in the limit of few defects. A defect that moves the Fermi level also moves all the peaks together, which isn't counted. A charged defect's own potential is counted, with no screening by free carriers or by a nearby defect of the other sign. The initial-state part is from the Kohn–Sham core level in the ground state, and the screening part is the rest, which is negative where the electrons screen the hole better than at the reference. The final state is the one that an SCF with a closed shell reached, and there are no satellites, widths or intensities. Few atoms lie beside a dilute defect, so a shift doesn't show that its peak could be seen. A small v is a vacancy.", "lab_check": "This method missed its lab check, whose mark was a mean miss of 25%. On 36 shifts of a host's atom with one or two known bonds changed, r²SCAN's mean miss was 0.63 eV, or 56% of the measured shifts' mean size (59% in HSE06 and 52% in PBEsol). Of the 34 that were measured at 0.3 eV or more, it gave 33 the right sign and 1 almost no shift, but it gave the smaller shift of Si–H in silicon the wrong sign. All are lines of O, C, Si, Ge or As, so no metal's line was checked, and none was measured at a lone defect in a bulk crystal. They are of the same bond at a surface, at an interface or in a film, where its strain, screening and charge differ. Our shift was too large in 13 of the 14 where our defect was charged (mostly O–H), and too small in 15 of the 22 where it was neutral. On 6 shifts between two forms of a guest, mostly in heavily doped or implanted samples, r²SCAN's mean miss was 2.55 eV (89%), with every sign right. Most of that miss is from two shifts in SiO₂ between forms of opposite charge, which it made about 2.5 times too large.", "known_error": "In our tests in r²SCAN, a cell about twice as large moved 35 shifts at 16 charged defects by a mean 0.02 eV (1.5% of their mean size) and at most 0.08, and 12 shifts at 6 neutral ones by a mean 0.04 eV (6%) and at most 0.15, at a deep defect in silicon. A cutoff of 600 eV with harder PAW files for the light elements moved 20 shifts by a mean 0.01 eV (0.7%). Like atoms' core levels in the perfect cells differ by up to 0.04 eV, and mostly by under 0.01, so a shift of under 0.1 eV means little. Searching 61 defects again, with three times the random moves, found a lower state at 7 of their 183 stable charges (4%).", "lines": [{"line": "Sn 3d", "atom": "Sn1", "which": "the defect's own Sn", "neighbours_in_r²SCAN": "4 O at 1.88 to 2.24 Å", "Bader_charge_in_r²SCAN_e": 2.49, "against": "the line of Sn_Si(0) in the same crystal", "shift_eV": {"r²SCAN": 1.63, "HSE06": 1.7, "PBEsol": 1.52}, "agreement_between_methods": "The three methods agree on the sign. They span 0.18 eV, or 11% of their mean size.", "parts_in_r²SCAN_eV": {"initial_state": 1.78, "screening": -0.15}, "alignment_and_images_included_in_r²SCAN_eV": 0.69, "reference_sites_in_r²SCAN": [{"neighbours": "4 O at 1.91 to 1.92 Å", "Bader_charge_e": 2.53}]}, {"line": "F 1s", "atom": "F2", "which": "the defect's own F", "neighbours_in_r²SCAN": "1 Si at 1.61 Å", "Bader_charge_in_r²SCAN_e": -0.85, "against": "the line of F_O(+1) in the same crystal", "shift_eV": {"r²SCAN": -2.72, "HSE06": -2.71, "PBEsol": -2.63}, "agreement_between_methods": "The three methods agree on the sign. They span 0.09 eV, or 3% of their mean size.", "parts_in_r²SCAN_eV": {"initial_state": -2.84, "screening": 0.12}, "alignment_and_images_included_in_r²SCAN_eV": 0.04, "reference_sites_in_r²SCAN": [{"neighbours": "2 Si at 1.74 to 1.77 Å", "Bader_charge_e": -0.88}]}, {"line": "O 1s", "atom": "O4", "which": "the O whose bonds the defect changes most, or one of several such, which is on or near a site of its own, 1.8 Å from the nearest part of the defect", "neighbours_in_r²SCAN": "1 Si at 1.63 Å and 1 Sn at 1.91 Å", "Bader_charge_in_r²SCAN_e": -1.37, "against": "the line of O in the perfect crystal", "shift_eV": {"r²SCAN": 0.53, "HSE06": 0.6, "PBEsol": 0.53}, "agreement_between_methods": "The three methods agree on the sign. They span 0.07 eV, or 13% of their mean size.", "parts_in_r²SCAN_eV": {"initial_state": 1.29, "screening": -0.76}, "alignment_and_images_included_in_r²SCAN_eV": 0.77, "reference_sites_in_r²SCAN": [{"neighbours": "2 Si at 1.61 to 1.62 Å", "Bader_charge_e": -1.62}]}], "structure_in_r²SCAN": {"shape": "One Sn lies between the sites, with 4 O at 1.88 to 2.24 Å. One F lies on a 2-fold site of O, with 1 Si at 1.61 Å. A 4-fold site of Si is empty, 1.15 Å from the Sn and 1.67 Å from the F. Those two atoms are 2.81 Å apart.", "largest_force_eV_per_Å": 0.03, "triplet_above_the_closed_shell_at_this_structure_and_k_point_eV": 4.53, "nearest_and_most_shifted_atoms": {"columns": "atom, x, y and z (Å from the defect's middle), Bader charge (e), and initial-state shift (eV; F 1s, O 1s, Si 2p and Sn 3d) from its own site in the perfect crystal, or for one of the defect's own atoms from its reference", "rows": ["Sn1 -0.007 1.000 0.864 +2.49 +1.78", "F2 0.035 -1.086 -1.025 -0.85 -2.84", "Si3 0.996 -2.217 -1.640 +3.24 +1.00", "O4 -1.083 -0.414 1.571 -1.37 +1.29", "O5 -0.420 1.932 -0.714 -1.40 +1.17", "O6 1.826 0.528 0.860 -1.38 +1.28", "O7 -0.625 2.529 2.383 -1.56 +2.84", "O8 1.878 -2.769 -0.419 -1.61 +0.73", "O9 1.899 -1.544 -2.776 -1.61 +0.74", "O10 0.103 -3.382 -2.282 -1.61 +0.75", "O11 1.321 3.639 1.202 -1.61 +1.31", "Si12 -2.617 -0.210 2.071 +3.22 +0.77", "Si13 2.647 -0.221 2.058 +3.22 +0.68", "Si14 -0.077 4.072 1.878 +3.22 +1.55", "O15 -0.990 -0.370 -4.026 -1.61 +0.55", "Si16 -1.604 2.252 -1.775 +3.23 +0.64", "Si17 -1.557 2.062 3.759 +3.22 +1.46", "O18 0.080 5.053 3.129 -1.61 +1.20"]}, "references": {"F_O(+1)": "One F lies on a 2-fold site of O, with 2 Si at 1.74 to 1.77 Å.", "Sn_Si(0)": "One Sn lies on a 4-fold site of Si, with 4 O at 1.91 to 1.92 Å."}, "primitive_cell_Å": ["4.9192 0.0000 0.0000", "-2.4596 4.2602 0.0000", "0.0000 0.0000 5.4160"], "supercell_matrix": [[-2, 1, 0], [-2, -3, 0], [2, 1, 2]], "nearest_image_Å": 13}, "run_times": ["r²SCAN relaxation in VASP, with core levels and a triplet's single point, 2 runs (144 atoms): 1,418 to 1,518 s each on 16 vCPUs (AMD EPYC).", "r²SCAN relaxation of the perfect cell in VASP, with core levels and Bader charges (144 atoms): 271 s on 16 vCPUs (Intel Xeon).", "r²SCAN relaxation in VASP, with core levels, a triplet's single point and Bader charges (144 atoms): 1,082 s on 16 vCPUs (AMD EPYC).", "r²SCAN single point in VASP, and its Bader charges in critic2, 4 runs (144 atoms): 191 to 214 s each on 16 vCPUs (AMD EPYC).", "r²SCAN single points without a core hole and with each, in VASP, from a semilocal warm-up, 4 runs (144 atoms): 193 to 373 s each on 16 vCPUs (AMD EPYC).", "HSE06 single point without a core hole, in VASP, from a semilocal warm-up, 4 runs (144 atoms): 603 to 861 s each on 16 vCPUs (AMD EPYC, Intel Xeon).", "HSE06 single point with a core hole, in VASP, from a semilocal warm-up, 6 runs (144 atoms): 743 to 1,044 s each on 16 vCPUs (AMD EPYC, Intel Xeon).", "PBEsol single points without a core hole and with each, in VASP, from a semilocal warm-up, 4 runs (144 atoms): 118 to 421 s each on 16 vCPUs (AMD EPYC).", "PBEsol single point without a core hole, in VASP, from a semilocal warm-up (144 atoms): 74 s on 16 vCPUs (Intel Xeon)."]}